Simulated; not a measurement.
{"formula": "Ba5Ga2Ge7", "space_group": "C2/m", "property": "band gap", "method": {"name": "HSE06, without phonons or spin–orbit coupling", "program": "dft", "known_error": "In our tests HSE06 closed several narrow gaps, of up to 0.3 eV, and an optical one of 0.75 eV. A zero can also be false where the real crystal has a lower symmetry."}, "values": {"band_gap_eV": 0.0}, "structure": {"cell": {"a": 8.645, "b": 10.333, "c": 18.609, "beta": 103.31}, "sites": [["Ba", "4g", 0, 0.2102, 0], ["Ba", "4h", 0, 0.2508, 0.5], ["Ba", "4i", 0.26, 0, 0.855], ["Ba", "8j", 0.1549, 0.2249, 0.2899], ["Ga", "4i", 0.2732, 0, 0.57], ["Ga", "4i", 0.437, 0, 0.2336], ["Ge", "4i", 0.0834, 0, 0.651], ["Ge", "4i", 0.1431, 0, 0.1447], ["Ge", "4i", 0.2074, 0, 0.4335], ["Ge", "4i", 0.3184, 0, 0.0471], ["Ge", "4i", 0.4438, 0, 0.3674], ["Ge", "8j", 0.1484, 0.3144, 0.858]], "relaxed_in": "r²SCAN", "starting_structure": "a guess, made by putting other elements into another crystal's structure, and relaxing or resizing it with learned potentials"}, "ground_state": {"method": "r²SCAN", "program": "dft", "energy_above_hull_meV_per_atom": 1, "band_gap_eV": 0.0, "magnetic_order": "none"}, "run_times": {"this_property": ["HSE06 single point with band energies (28 atoms, 15 k-points, bands at 11 k-points): 91 s on 32 vCPUs (Intel Xeon)."]}}